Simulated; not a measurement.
{"property": "segregation of a dopant, solute or vacancy to a planar fault", "host": "Hf", "host_structure": "hcp", "fault": "I2 stacking fault on (0 0 0 1)", "guest": "Sc on a site of Hf", "series": ["Guests on sites of Hf at the I2 stacking fault on (0 0 0 1) in hcp Hf"], "definition": "A segregation energy is that of the cell with the guest at a site, less that with it at the reference, 11.4 Å from the fault's middle. A negative one means that the fault binds the guest.", "method": "r²SCAN, with plane waves and PAW, in a fixed periodic cell of 120 sites, in which the faults lie 25 Å apart and the guest 11.1 Å from its images. The learned potential PET-MAD, which knows no charge, relaxed 12 starts, with the guest or its neighbours pushed off each site. r²SCAN relaxed every atom, from each ideal site, keeping each start's symmetry. The plane waves faded out smoothly about a cutoff of 330 eV, with Gaussian smearing of 0.2 eV, and energies are taken to zero width. It was relaxed on 3×3×1 k-points, and its energy is on 6×6×2. The DFT code's search for lower electronic states ran on each final structure, on the coarser mesh, and included magnetic ones. PBEsol and RPBE repeated the main sites as single points on r²SCAN's structures, at 300 and 300 eV. The structures were scaled by 0.989 for PBEsol and 1.012 for RPBE, which brings the pure host to that functional's own volume. There is no spin–orbit coupling, and no vibration or temperature. Neighbours are listed out to 3.81 Å, or to 1.22 times the nearest one's distance if that is more.", "known_errors": "No segregation energy has been checked directly. The changes that they imply in an intrinsic fault's energy missed their check against four measured alloys of Cu and Ag, with 5 to 10% of solute: all fell, as measured, but the median error was 75% (8 mJ/m²), and the three of Cu fell too far. Wider or longer cells, or denser k-meshes, moved the energies of ten substitutional solutes in nonmagnetic elemental metals by 0.005 eV (5%) on average, and at most by 0.02. Larger cells weren't tried in compounds. A search with three times the starts and no symmetry changed one of 13 cases drawn at random, none of them an interstitial, by over 0.01 eV. That was Ni in TiN, by 0.06, which can leave its site in several directions. A metal's expansion is an estimate, corrected by the finer mesh's stress and a guessed stiffness, and can differ by 0.05 Å from its relaxed structure's.", "segregation_energy_on_the_site_nearest_the_fault's_middle_eV": {"r2SCAN": 0.116, "PBEsol": 0.108, "RPBE": 0.102}, "agreement": "The methods agree on the sign. They span 0.014, or 13% of their mean size.", "lowest_site_near_the_fault": {"height_ang": -3.83, "segregation_energy_eV": {"r2SCAN": 0.034, "PBEsol": 0.037, "RPBE": 0.033}}, "sites": [{"height_ang": -1.28, "segregation_energy_eV": {"r2SCAN": 0.116, "PBEsol": 0.108, "RPBE": 0.102}, "r2SCAN": {"without_the_guest": {"stacking": "cubic", "neighbours_ang": "3 Hf at 3.144, 3 Hf at 3.160, 6 Hf at 3.199"}, "neighbours_ang": "3 Hf at 3.161, 3 Hf at 3.197, 6 Hf at 3.218", "move_off_the_site_ang": 0.01, "segregation_on_the_coarser_mesh_eV": 0.121}}, {"height_ang": -3.83, "segregation_energy_eV": {"r2SCAN": 0.034, "PBEsol": 0.037, "RPBE": 0.033}, "r2SCAN": {"without_the_guest": {"stacking": "hexagonal", "neighbours_ang": "3 Hf at 3.137, 3 Hf at 3.144, 6 Hf at 3.199"}, "neighbours_ang": "3 Hf at 3.143, 3 Hf at 3.165, 6 Hf at 3.214", "move_off_the_site_ang": 0.01, "segregation_on_the_coarser_mesh_eV": 0.034}}, {"height_ang": -8.88, "segregation_energy_eV": {"r2SCAN": 0.01}, "r2SCAN": {"without_the_guest": {"stacking": "hexagonal", "neighbours_ang": "3 Hf at 3.123, 3 Hf at 3.130, 6 Hf at 3.199"}, "neighbours_ang": "3 Hf at 3.134, 3 Hf at 3.144, 6 Hf at 3.209", "move_off_the_site_ang": 0.0, "segregation_on_the_coarser_mesh_eV": 0.009}}, {"height_ang": -11.41, "role": "the reference", "stands_at_eV": 0.0, "r2SCAN": {"without_the_guest": {"stacking": "hexagonal", "neighbours_ang": "3 Hf at 3.125, 3 Hf at 3.130, 6 Hf at 3.199"}, "neighbours_ang": "3 Hf at 3.136, 3 Hf at 3.144, 6 Hf at 3.209", "move_off_the_site_ang": 0.0}}], "change_in_the_fault's_energy_for_each_percent_of_those_sites_mJ_per_m2": {"about": "It's an estimate for dilute guests spread at random, with no segregation. One part sums the energies on the 4 atomic planes of Hf nearest the fault, and is uncertain by about 0.7, from the reference alone. The other is from the fault's own stress, as each per cent changes the lattice by +0.014%, taken as alike along all axes.", "r2SCAN": 5.6, "its_parts": {"from_the_sites": 5.4, "from_the_lattice": 0.1}}, "relaxation_volume_at_the_reference_from_the_cell's_pressure_r2SCAN_ang3": 1.0, "clean_fault_r2SCAN": {"energy_mJ_per_m2": 346, "expansion_along_the_normal_ang": 0.1, "volume_for_each_site_ang3": 22.45}, "perfect_crystal_r2SCAN": {"space_group": "P6_3/mmc (194)", "unstrained_cell_to_which_the_indices_refer": {"a_ang": 3.198, "b_ang": 3.198, "c_ang": 5.047, "alpha": 90.0, "beta": 90.0, "gamma": 120.0}, "bulk_modulus_at_fixed_shape_and_sites_GPa": 110}, "structures_r2SCAN": {"about": "The atoms are those nearest the guest, in Å from it, with z along the fault's normal.", "cell_ang": [[9.596, -5.54, 0.0], [0.0, 11.08, 0.0], [-1.599, -0.923, 25.337]], "at_a_height_of_-1.28_ang": ["Sc 0.000 0.000 0.000", "Hf -1.615 -0.932 -2.551", "Hf 1.617 -0.932 -2.551", "Hf 0.001 1.867 -2.551", "Hf 0.001 -1.861 2.599", "Hf -1.612 0.931 2.599", "Hf 1.614 0.932 2.598", "Hf 1.610 2.787 0.012", "Hf 3.218 0.001 0.012", "Hf -1.609 -2.788 0.011", "Hf 1.608 -2.788 0.012", "Hf -3.218 0.001 0.011", "Hf -1.610 2.787 0.012", "Hf 0.001 -3.686 -2.538", "Hf -3.191 1.844 -2.538", "Hf 3.194 1.844 -2.539", "Hf -3.199 -1.847 2.578", "Hf 3.201 -1.847 2.578", "Hf 0.001 3.696 2.578", "Hf 0.000 0.000 -5.050", "Hf 1.600 -0.924 5.119", "Hf 0.000 1.847 5.119", "Hf -1.601 -0.924 5.120", "Hf 3.198 -3.697 -2.536", "Hf -1.603 4.618 -2.536", "Hf 4.802 -0.919 -2.536", "Hf 1.605 4.618 -2.536", "Hf -1.597 -4.616 2.576", "Hf -4.796 0.925 2.576", "Hf 1.599 -4.617 2.576"], "at_the_reference": ["Sc 0.000 0.000 0.000", "Hf -1.614 -0.932 -2.521", "Hf 1.616 -0.932 -2.521", "Hf 0.001 1.866 -2.521", "Hf -1.614 -0.932 2.531", "Hf 1.617 -0.932 2.531", "Hf 0.002 1.866 2.531", "Hf 1.607 2.777 0.000", "Hf 3.208 0.003 0.000", "Hf -1.602 -2.781 0.000", "Hf 1.601 -2.781 0.000", "Hf -3.209 0.003 0.000", "Hf -1.608 2.777 0.000", "Hf 0.001 -3.685 -2.522", "Hf -3.191 1.844 -2.522", "Hf 3.193 1.844 -2.522", "Hf 0.002 -3.686 2.531", "Hf -3.191 1.844 2.531", "Hf 3.194 1.844 2.531", "Hf 0.000 0.000 5.023", "Hf -0.001 0.000 -5.023", "Hf 3.199 -3.695 -2.522", "Hf -1.600 4.617 -2.522", "Hf 4.800 -0.920 -2.522", "Hf 1.603 4.617 -2.522", "Hf -4.797 -0.921 2.531", "Hf -3.196 -3.694 2.531", "Hf 3.199 -3.695 2.531", "Hf -1.600 4.618 2.531", "Hf 0.000 5.539 0.000"]}, "run_times": ["r²SCAN relaxation of the perfect crystal, in the DFT code (2 atoms): 20 s on 8 vCPUs (AMD EPYC).", "r²SCAN relaxation of a fault, with single points of it and of the perfect crystal, in the DFT code (10 atoms): 717 s on 16 vCPUs (Intel Xeon).", "a search of a guest's sites and forms on the learned potential PET-MAD (120 atoms): 28 s on 16 vCPUs (AMD EPYC).", "r²SCAN runs of the wide cell without a guest, in the DFT code, 2 runs (120 atoms): 202 to 1,050 s each on 16 vCPUs (AMD EPYC, Intel Xeon).", "r²SCAN relaxation and single point of a guest at one site, in the DFT code, 4 runs (120 atoms): 1,684 to 2,662 s each on 16 vCPUs (AMD EPYC, Intel Xeon).", "PBEsol search for the perfect crystal's volume, in the DFT code (2 atoms): 12 s on 8 vCPUs (Intel Xeon).", "PBEsol single points on r²SCAN's structures, in the DFT code, 3 runs (120 atoms): 890 to 1,271 s each on 16 vCPUs (AMD EPYC 9755, Intel Xeon 6975P-C).", "RPBE search for the perfect crystal's volume, in the DFT code (2 atoms): 15 s on 8 vCPUs (Intel Xeon).", "RPBE single points on r²SCAN's structures, in the DFT code, 3 runs (120 atoms): 1,211 to 3,243 s each on 16 vCPUs (AMD EPYC 9755, Intel Xeon Platinum 8259CL)."]}